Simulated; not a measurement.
{"formula": "C7H5Br2O2Re", "space_group": "P2_1/m", "property": "lattice thermal conductivity", "of": {"temperature_K": 300}, "method": {"name": "the phonons' Boltzmann equation with three-phonon, four-phonon and isotope scattering, and wave-like tunnelling between branches, on forces from r²SCAN+rVV10", "program": "The DFT code, phono3py 4.13 and FourPhonon 1.3, with our own scripts for the force constants", "known_error": "In our tests near 300 K, some in PBEsol, crystals that were too anharmonic for this method or had imaginary modes came out at 0.3 to 4 times the measured value."}, "notes": ["Wavevectors q are in the reciprocal axes of the conventional cell.", "The values leave out spin–orbit coupling."], "caution": "Some of these results are doubtful; see the notes after them.", "structure": {"cell": {"a": 6.211, "b": 12.187, "c": 6.371, "beta": 108.69}, "sites": [["Re", "2e", 0.0079, 0.25, 0.4667], ["H", "2e", 0.8354, 0.25, 0.8393], ["H", "4f", 0.261, 0.571, 0.4243], ["H", "4f", 0.4238, 0.6398, 0.8479], ["C", "2e", 0.77, 0.25, 0.6605], ["C", "4f", 0.2209, 0.1498, 0.6548], ["C", "4f", 0.2811, 0.6553, 0.4798], ["C", "4f", 0.3733, 0.6923, 0.7041], ["O", "4f", 0.3497, 0.0898, 0.7682], ["Br", "4f", 0.0833, 0.1113, 0.188]], "relaxed_in": "r²SCAN+rVV10", "starting_structure": "a measured one from the Crystallography Open Database"}, "values": {"conductivity_W_per_m_K": null}, "ground_state": {"method": "r²SCAN+rVV10", "program": "dft", "energy_above_hull_meV_per_atom": 222, "magnetic_order": "none"}, "notes_on_the_results": {"notes": ["The conductivity isn't settled, since the calculation gives its phonons a mean width of 22.6% of their frequencies, counting none as over 100%, which is too wide for the method, whose limit is 8%. That width may be the method's error, since the crystal has stiff bonds, with phonons up to 3264 cm⁻¹, and where such bonds swing, as in a molecular ion, this method can overstate four-phonon scattering. Without four-phonon scattering, whose calculated rates are unsure once they are so high, the mean width would be 3.5%. The fitted force constants give no imaginary phonon.", "Much of the heat would pass by tunnelling between modes, which this method overestimates in a crystal of weakly bound layers, chains or molecules. The solution itself came to 1.35 W/(m K), as a mean over directions. That and the figures below may be far off, and count as no values. In our tests, crystals that were too anharmonic mostly came out at 0.4 to 0.9 times their measured conductivities, but CuI at 4 times. The force constants were fitted to the forces in 70 randomly displaced supercells, with Born charges found by perturbation theory with r²SCAN.", "By direction, the solution came to 0.48 W/(m K) along a, 1.81 along b and 1.53 along c, and its principal values are 0.46, 1.77 and 1.81. The lowest lies 6° from a. The lowest isn't settled, since much of it is tunnelling between modes, which this method overestimates across weakly bound layers or chains. The middle principal value, 1.77, may be too high, since 90% of it is tunnelling between modes, which this method overestimates across weakly bound chains or molecules.", "The heat capacity is 1.54 MJ/(m³ K). In displacements as large as classical thermal motion's, the cubic forces are 15% of the harmonic ones. The strongest bonds set that figure, which says little of a loosely held atom. Over all the modes, most of which carry little heat, the phonons' widths are on average 22.6% of their frequencies, and would be 3.5% without four-phonon scattering. Four-phonon collisions make 33% of the scattering of those that carry the heat.", "Half of the heat is carried by phonons below 23 cm⁻¹, and nine tenths below 46, in a spectrum that reaches 3264 and whose widest gap runs from 2068 to 3201. Half is carried by free paths of over 5.1 nm, in modes that hold 0.77% of the heat capacity. Half is carried by phonons that are faster than 1.6 km/s, and half by those that live longer than 3.3 ps. These medians follow whichever modes still carry the heat, so more scattering can raise them.", "By frequency, 27% of the heat is carried below 20 cm⁻¹, and from there, in steps of 10 cm⁻¹, the shares are 47, 7, 10, 3 and 2%, with 4% above 70. By branch, counted from the lowest at each wavevector, the first 6 carry 25, 31, 19, 8, 5 and 2%, and the other 96 together 9%.", "These are the 8 modes with the largest shares of the heat on this mesh of 147 wavevectors, each with its number of equivalent wavevectors, its frequency, speed and lifetime, and their joint share: branch 2 at q = (1/7, 0, −1/7), ×2, 15 cm⁻¹, 2.1 km/s, 12 ps, 5.8%; branch 3 at q = (1/7, 0, −1/7), ×2, 24 cm⁻¹, 2.6 km/s, 7.2 ps, 5.4%; branch 3 at q = (1/7, 0, 0), ×2, 22 cm⁻¹, 2.7 km/s, 6.3 ps, 5.0%; branch 2 at q = (1/7, 1/3, −1/7), ×4, 23 cm⁻¹, 1.9 km/s, 5.1 ps, 3.7%; branch 2 at q = (1/7, 0, 0), ×2, 12 cm⁻¹, 1.9 km/s, 8.3 ps, 3.2%; branch 1 at q = (1/7, 1/3, 1/7), ×4, 22 cm⁻¹, 1.8 km/s, 4.9 ps, 2.7%; branch 2 at q = (0, 0, 1/7), ×2, 11 cm⁻¹, 1.4 km/s, 12 ps, 2.6%; branch 2 at q = (1/7, 1/3, 0), ×4, 22 cm⁻¹, 2.1 km/s, 2.6 ps, 2.4%. The modes nearest Γ also stand for the longer waves that the mesh misses, so their shares, and those of the lowest frequencies, depend on the mesh. The four-phonon rates are sampled at random, so the lifetime and share of a mode that is scattered mostly that way can be far off.", "It would be 16% higher without four-phonon scattering, the same with one isotope of each element, and the same by relaxation times. Tunnelling between modes gives 86% of it, or 1.2 W/(m K), which is left out of the shares of the heat above. Our own correction for the longest sound waves, which phono3py's mesh samples poorly, gives 2% of the conductivity. In grains of 100 nm, whose walls scatter every phonon, it is 1.33 W/(m K), or 99% as much. That includes 1.2 W/(m K) of tunnelling, which was calculated again with the walls' scattering added to the modes' widths. Of the heat in those grains, tunnelling aside, half is carried below 24 cm⁻¹ and nine tenths below 48, and the lowest three branches carry 74%. Tunnelling isn't calculated again for the mean values without four-phonon scattering and with one isotope of each element, but is held at 1.2 W/(m K).", "By the fitted force constants, the lowest optical mode at Γ is 20 cm⁻¹, moving the atoms mostly along a, with 41% of its kinetic energy on Re, 37% on Br and 17% on C; and the lowest mode of the waves that double the cell, at q = (0, 1/2, 0), is 11 cm⁻¹, moving the atoms mostly along a, with 39% of its kinetic energy on Re, 36% on Br and 18% on C. Under 40 cm⁻¹ the fit can be off by tens of cm⁻¹, and can hide a weak instability. A mode can be low because its atoms are heavy, so these shares needn't show which atom is held most loosely.", "At 300 K its phonons are strongly damped. Heat then also shifts their frequencies, which is left out, and can change the value by a third or more. The widths and the four-phonon share may be too high, and the conductivity too low, since the crystal has stiff bonds, with phonons up to 3264 cm⁻¹, and where such bonds swing, as in a molecular ion, this method can overstate four-phonon scattering. Hydrogen's zero-point motion is large, and its effect on the force constants is left out. In our test, r²SCAN gave LiH 1.5 times its measured conductivity, and NaH 3 times a pressed pellet's.", "In its harmonic spectrum, by frozen waves, a mode at Γ or on the zone's boundary is too soft, beside the calculation's noise, to be sure of its frequency or that it's real.", "The remaining notes are on the crystal's structure and ground state.", "Its volume ends 6% smaller than in the measured structure from which it began. The calculation leaves out thermal and zero-point expansion.", "In our tests on crystals of molecules, so narrow a gap in r²SCAN+rVV10 was typically 25 to 40% narrower than HSE06's."]}, "run_times": {"this_property": ["Drawing of randomly displaced supercells: 4 s on 4 vCPUs (AMD EPYC).", "r²SCAN+rVV10 single point, 74 runs: from 11 s (102 atoms, 6 k-points) to 58 s (170 atoms, 6 k-points) on 16 vCPUs (Intel Xeon), summing to 31 min.", "r²SCAN DFPT permittivity and Born charges with their ground state (34 atoms, 40 k-points, further k-points of its own for the field's response): 34 s on 16 vCPUs (Intel Xeon).", "phono3py and FourPhonon, phonon Boltzmann transport with three-phonon scattering and randomly sampled four-phonon processes, after a fit of force constants to given forces (34 atoms, 147 three-phonon q-points): 13 min on 16 vCPUs (AMD EPYC).", "Together these used 12 vCPU-hours."]}}